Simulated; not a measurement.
{"formula": "Rb4ZnBi2", "space_group": "R-3m", "property": "band gap", "method": {"name": "HSE06, without phonons or spin–orbit coupling, but for the values that name the coupling", "program": "dft", "known_error": "In our tests on 56 compounds of Tl, Pb or Bi, HSE06 without spin–orbit coupling missed the measured gap by 0.5 eV on average, and was usually too wide."}, "notes": ["The change that spin–orbit coupling makes to the gap is from HSE06 made self-consistent with it.", "The gap with the coupling is the one to compare with measurement.", "In our tests on 16 gaps under 4 eV, HSE06 with the coupling was 0.2 eV narrower than measured on average, and it can be 1 eV narrower in an ionic crystal.", "Coordinates of k are in the reciprocal axes of the conventional cell.", "The remaining notes are on the crystal's structure and ground state.", "The ground state's two gaps alone don't show whether spin–orbit coupling has inverted the bands."], "caution": "Some of these results are doubtful; see the notes after them.", "structure": {"cell": {"a": 6.265, "c": 29.909}, "sites": [["Rb", "6c", 0, 0, 0.2085], ["Rb", "6c", 0, 0, 0.3745], ["Zn", "3a", 0, 0, 0], ["Bi", "6c", 0, 0, 0.0851]], "relaxed_in": "r²SCAN+rVV10", "starting_structure": "a calculated one from the Open Quantum Materials Database"}, "values": {"band_gap_eV": 0.96, "gap_type": "indirect", "valence_top_at": "zone-boundary point k = (0.5, 0, 0.5)", "conduction_bottom_at": "Γ", "least_direct_gap_eV": 1.01, "least_direct_gap_at": "Γ", "band_gap_with_spin_orbit_eV": 0.52, "gap_type_with_spin_orbit": "direct, or nearly so", "least_direct_gap_with_spin_orbit_eV": 0.52}, "ground_state": {"method": "r²SCAN+rVV10", "program": "dft", "energy_above_hull_meV_per_atom": 10, "band_gap_eV": 0.74, "band_gap_with_spin_orbit_eV": 0.37, "magnetic_order": "none"}, "notes_on_the_results": {"notes": ["In so narrow a gap the coupling may have inverted the bands, which this calculation doesn't check.", "The remaining notes are on the crystal's structure and ground state.", "The crystal lies 10 meV per atom above another structure of this formula, one built by analogy with a form of K₄ZnBi₂, in space group C222_1."]}, "run_times": {"this_property": ["HSE06 single point with band energies, 3 runs (7 atoms): from 10 s (25 k-points, bands at 3 k-points) to 19 s (49 k-points, bands at 3 k-points) on 16 vCPUs (AMD EPYC), summing to 44 s.", "HSE06+SOC single point with band energies (7 atoms, 36 k-points, bands at 1 k-point): 59 s on 16 vCPUs (AMD EPYC).", "Together these used 27 vCPU-minutes."]}}